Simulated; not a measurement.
{"formula": "MgC2S2O6F6", "space_group": "R-3", "property": "infrared spectrum", "method": {"name": "r²SCAN+rVV10, from the harmonic vibrations at Γ and the Born charges, with the response to a field in r²SCAN", "program": "dft", "known_error": "In our tests of r²SCAN on 200 measured infrared and Raman lines of 41 crystals, half of the frequencies were within 1.6% and nine in ten within 7%, soft ones worst, but no intensity was compared with a measurement."}, "notes": ["By symmetry, the optical modes are 8Ag + 8Eg, seen in Raman spectra alone; and 8Au + 8Eu, seen in infrared spectra alone.", "Only a few kinds of bond are examined in naming a mode's motion, so it may also stretch others.", "The lines are at their harmonic, transverse frequencies. Stability away from Γ wasn't calculated. Intensities are areas, averaged over directions and for a mole of the formula as it's written. A relative one has the largest as 100, and is null where symmetry forbids the line. Brackets give the direction of the field that is absorbed. Only the main shares of the kinetic energy are given.", "The remaining notes are on the crystal's structure and ground state.", "The gap in r²SCAN+rVV10 is typically 20 to 30% too narrow, by our tests."], "values": {"infrared_active_lines": 16, "strongest_line_cm-1": 1248, "its_intensity_km_per_mol": 3147, "total_intensity_km_per_mol": 6776, "highest_polar_longitudinal_frequency_cm-1": 1330, "lines": [{"frequency_cm-1": 58, "symmetry": "Eg", "relative_intensity": null, "raman_active": true, "kinetic_energy": "F 82%", "motion": "shifts CF₃ groups"}, {"frequency_cm-1": 60, "symmetry": "Eu (⊥ c)", "relative_intensity": 0, "raman_active": false, "kinetic_energy": "F 59%, O 27%"}, {"frequency_cm-1": 63, "symmetry": "Au (∥ c)", "relative_intensity": 0, "raman_active": false, "kinetic_energy": "F 100%", "motion": "turns CF₃ groups"}, {"frequency_cm-1": 72, "symmetry": "Ag", "relative_intensity": null, "raman_active": true, "kinetic_energy": "F 99%", "motion": "turns CF₃ groups"}, {"frequency_cm-1": 118, "symmetry": "Eg", "relative_intensity": null, "raman_active": true, "kinetic_energy": "O 61%, S 25%", "motion": "shifts SO₃ groups"}, {"frequency_cm-1": 135, "symmetry": "Ag", "relative_intensity": null, "raman_active": true, "kinetic_energy": "F 48%, O 26%, S 17%", "motion": "shifts CF₃ groups"}, {"frequency_cm-1": 192, "symmetry": "Au (∥ c)", "relative_intensity": 0, "raman_active": false, "kinetic_energy": "O 90%", "motion": "turns SO₃ groups"}, {"frequency_cm-1": 216, "symmetry": "Eu (⊥ c)", "relative_intensity": 4, "raman_active": false, "kinetic_energy": "O 57%, F 30%", "motion": "turns SO₃ groups"}, {"frequency_cm-1": 228, "symmetry": "Ag", "relative_intensity": null, "raman_active": true, "kinetic_energy": "O 88%", "motion": "turns SO₃ groups"}, {"frequency_cm-1": 235, "symmetry": "Eg", "relative_intensity": null, "raman_active": true, "kinetic_energy": "F 52%, O 42%"}, {"frequency_cm-1": 283, "symmetry": "Au (∥ c)", "relative_intensity": 0, "raman_active": false, "kinetic_energy": "F 47%, O 26%, Mg 19%"}, {"frequency_cm-1": 300, "symmetry": "Eu (⊥ c)", "relative_intensity": 8, "raman_active": false, "kinetic_energy": "Mg 47%, F 43%"}, {"frequency_cm-1": 350, "symmetry": "Ag", "relative_intensity": null, "raman_active": true, "kinetic_energy": "O 54%, F 31%", "motion": "shifts SO₃ groups"}, {"frequency_cm-1": 368, "symmetry": "Eg", "relative_intensity": null, "raman_active": true, "kinetic_energy": "O 53%, F 39%"}, {"frequency_cm-1": 383, "symmetry": "Eu (⊥ c)", "relative_intensity": 9, "raman_active": false, "kinetic_energy": "O 49%, Mg 28%, F 18%"}, {"frequency_cm-1": 426, "symmetry": "Au (∥ c)", "relative_intensity": 6, "raman_active": false, "kinetic_energy": "Mg 63%, O 28%"}, {"frequency_cm-1": 522, "symmetry": "Eg", "relative_intensity": null, "raman_active": true, "kinetic_energy": "F 54%, O 36%", "motion": "bends CF₃ groups"}, {"frequency_cm-1": 523, "symmetry": "Eu (⊥ c)", "relative_intensity": 3, "raman_active": false, "kinetic_energy": "F 59%, O 29%", "motion": "bends CF₃ groups"}, {"frequency_cm-1": 586, "symmetry": "Eg", "relative_intensity": null, "raman_active": true, "kinetic_energy": "O 43%, F 36%, S 16%"}, {"frequency_cm-1": 593, "symmetry": "Eu (⊥ c)", "relative_intensity": 3, "raman_active": false, "kinetic_energy": "O 44%, F 31%, S 18%"}, {"frequency_cm-1": 616, "symmetry": "Au (∥ c)", "relative_intensity": 16, "raman_active": false, "kinetic_energy": "S 47%, O 32%", "motion": "bends SO₃ groups"}, {"frequency_cm-1": 652, "symmetry": "Ag", "relative_intensity": null, "raman_active": true, "kinetic_energy": "S 41%, O 40%", "motion": "bends SO₃ groups"}, {"frequency_cm-1": 768, "symmetry": "Ag", "relative_intensity": null, "raman_active": true, "kinetic_energy": "F 73%", "motion": "bends CF₃ groups"}, {"frequency_cm-1": 770, "symmetry": "Au (∥ c)", "relative_intensity": 0, "raman_active": false, "kinetic_energy": "F 75%", "motion": "bends CF₃ groups"}, {"frequency_cm-1": 1035, "symmetry": "Au (∥ c)", "relative_intensity": 30, "raman_active": false, "kinetic_energy": "O 62%, C 23%", "motion": "stretches S–O symmetrically"}, {"frequency_cm-1": 1087, "symmetry": "Ag", "relative_intensity": null, "raman_active": true, "kinetic_energy": "O 65%, C 19%", "motion": "stretches S–O symmetrically"}, {"frequency_cm-1": 1163, "symmetry": "Eu (⊥ c)", "relative_intensity": 34, "raman_active": false, "kinetic_energy": "C 74%, F 24%", "motion": "stretches C–F antisymmetrically"}, {"frequency_cm-1": 1167, "symmetry": "Eg", "relative_intensity": null, "raman_active": true, "kinetic_energy": "C 74%, F 24%", "motion": "stretches C–F antisymmetrically"}, {"frequency_cm-1": 1221, "symmetry": "Au (∥ c)", "relative_intensity": 2, "raman_active": false, "kinetic_energy": "C 49%, O 26%", "motion": "stretches C–S"}, {"frequency_cm-1": 1222, "symmetry": "Ag", "relative_intensity": null, "raman_active": true, "kinetic_energy": "C 55%, O 20%, F 15%", "motion": "stretches C–S"}, {"frequency_cm-1": 1243, "symmetry": "Eg", "relative_intensity": null, "raman_active": true, "kinetic_energy": "O 56%, S 42%", "motion": "stretches S–O antisymmetrically"}, {"frequency_cm-1": 1248, "symmetry": "Eu (⊥ c)", "relative_intensity": 100, "raman_active": false, "kinetic_energy": "O 57%, S 42%", "motion": "stretches S–O antisymmetrically"}]}, "structure": {"cell": {"a": 4.942, "c": 30.427}, "sites": [["Mg", "3a", 0, 0, 0], ["C", "6c", 0, 0, 0.2211], ["S", "6c", 0, 0, 0.2817], ["O", "18f", 0.0301, 0.4039, 0.3734], ["F", "18f", 0.0294, 0.2671, 0.2066]], "relaxed_in": "r²SCAN+rVV10", "starting_structure": "a calculated one from the Materials Cloud three-dimensional crystals database, as copied in the data set Massive Atomic Diversity"}, "ground_state": {"method": "r²SCAN+rVV10", "program": "dft", "energy_above_hull_meV_per_atom": 144, "magnetic_order": "none"}, "notes_on_the_results": {"notes": ["The Born charges, as means over directions and each element's atoms, are 2.29 for Mg, 1.92 for C, 2.81 for S, −1.29 for O and −0.67 for F. A line's dipole needn't follow from the mean Born charges, since their principal values run from 2.09 to 3.17 for S, from −2.17 to −0.79 for O and from −1.27 to −0.30 for F."]}, "run_times": {"this_property": ["r²SCAN+rVV10 finite-difference Γ-point phonons with their ground state (17 atoms, 49 k-points): 70 s on 16 vCPUs (AMD EPYC).", "r²SCAN DFPT permittivity and Born charges with their ground state (17 atoms, 49 k-points, further k-points of its own for the field's response): 9 s on 16 vCPUs (AMD EPYC).", "Together these used 21 vCPU-minutes."]}}